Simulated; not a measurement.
{"formula": "C6H3FeN2O5", "space_group": "C2/c", "property": "electric field gradients and quadrupole couplings", "method": {"name": "r²SCAN+rVV10", "program": "dft", "known_error": "In our tests on 74 crystals, none a known magnet or with a U, 83 quadrupole couplings lay typically 10% from the measured ones, but small ones can be far off, and in four salts with nearly degenerate d orbitals Fe's Mössbauer splittings were mostly 1.6 to 3 times too large."}, "notes": ["The gradients are for atoms at rest. Vzz is the tensor's principal value of largest size. A coupling is the size of eQVzz/h, for the isotope's tabulated quadrupole moment Q (Stone, IAEA, INDC(NDS)-0833, 2021). A site's number counts its element's sites in the structure's order.", "The gradients are those of the magnetic state, whose order, uneven filling of the orbitals or slight distortion can give a site a gradient or an asymmetry that the structure's symmetry forbids. Where it makes a site's atoms differ, the largest is given. An NQR line leaves out the hyperfine field of that order, which would split it.", "Our tests had no ²H, and no ¹⁴N in a molecule. Where water or a CH₃, NH₃ or NH₄ group turns, a measured coupling is an average, and can be far smaller.", "The remaining notes are on the crystal's structure and ground state.", "Without a U, the gap in r²SCAN+rVV10 of a compound with moments on an open d shell can be several times too narrow.", "r²SCAN+rVV10 can choose the wrong magnetic order, or give one to a crystal that really has none."], "caution": "Some of these results are doubtful; see the notes after them.", "values": {"sites": {"Fe1": {"Vzz_1e21_V_per_m2": -13.1, "asymmetry": 0.53}, "Fe2": {"Vzz_1e21_V_per_m2": -3.78, "asymmetry": 0.6}, "C1": {"Vzz_1e21_V_per_m2": -1.51, "asymmetry": 0.45}, "C2": {"Vzz_1e21_V_per_m2": -2.7, "asymmetry": 0.47}, "C3": {"Vzz_1e21_V_per_m2": 3.12, "asymmetry": 0.26}, "C4": {"Vzz_1e21_V_per_m2": 2.35, "asymmetry": 0.82}, "C5": {"Vzz_1e21_V_per_m2": 1.62, "asymmetry": 0.97}, "C6": {"Vzz_1e21_V_per_m2": 3.25, "asymmetry": 0.36}, "O1": {"Vzz_1e21_V_per_m2": -11.2, "asymmetry": 0.98, "isotope": "17O", "quadrupole_coupling_size_MHz": 6.94, "highest_NQR_line_MHz": 1.84}, "O2": {"Vzz_1e21_V_per_m2": 16.8, "asymmetry": 0.14, "isotope": "17O", "quadrupole_coupling_size_MHz": 10.4, "highest_NQR_line_MHz": 3.11}, "O3": {"Vzz_1e21_V_per_m2": -11.5, "asymmetry": 0.65, "isotope": "17O", "quadrupole_coupling_size_MHz": 7.13, "highest_NQR_line_MHz": 2.0}, "O4": {"Vzz_1e21_V_per_m2": -12.9, "asymmetry": 0.79, "isotope": "17O", "quadrupole_coupling_size_MHz": 7.96, "highest_NQR_line_MHz": 2.18}, "O5": {"Vzz_1e21_V_per_m2": -11.2, "asymmetry": 0.95, "isotope": "17O", "quadrupole_coupling_size_MHz": 6.92, "highest_NQR_line_MHz": 1.85}, "N1": {"Vzz_1e21_V_per_m2": -5.62, "asymmetry": 0.44, "Vzz_axis": "at 52° to its shortest bond (to C)", "isotope": "14N", "quadrupole_coupling_size_MHz": 2.78, "highest_NQR_line_MHz": 2.39}, "N2": {"Vzz_1e21_V_per_m2": -4.08, "asymmetry": 0.6, "Vzz_axis": "at 88° to the line to its nearest atom, an H", "isotope": "14N", "quadrupole_coupling_size_MHz": 2.02, "highest_NQR_line_MHz": 1.81}, "H1": {"Vzz_1e21_V_per_m2": 2.53, "asymmetry": 0.06, "isotope": "2H", "quadrupole_coupling_size_MHz": 0.175, "highest_NQR_line_MHz": 0.134}, "H2": {"Vzz_1e21_V_per_m2": 2.62, "asymmetry": 0.04, "isotope": "2H", "quadrupole_coupling_size_MHz": 0.181, "highest_NQR_line_MHz": 0.138}, "H3": {"Vzz_1e21_V_per_m2": 2.96, "asymmetry": 0.13, "isotope": "2H", "quadrupole_coupling_size_MHz": 0.205, "highest_NQR_line_MHz": 0.16}}}, "structure": {"cell": {"a": 7.868, "b": 9.233, "c": 18.781, "beta": 91.4}, "sites": [["Fe", "4c", 0.25, 0.25, 0], ["Fe", "4e", 0, 0.0241, 0.25], ["C", "8f", 0.0163, 0.2464, 0.8769], ["C", "8f", 0.0266, 0.4786, 0.8966], ["C", "8f", 0.0543, 0.0935, 0.8964], ["C", "8f", 0.0622, 0.3743, 0.4282], ["C", "8f", 0.0933, 0.3112, 0.6726], ["C", "8f", 0.2085, 0.252, 0.7275], ["O", "8f", 0.0185, 0.0092, 0.3537], ["O", "8f", 0.0833, 0.2926, 0.0685], ["O", "8f", 0.1228, 0.0728, 0.9562], ["O", "8f", 0.1803, 0.1684, 0.2436], ["O", "8f", 0.1942, 0.1211, 0.7464], ["N", "8f", 0.0889, 0.3517, 0.9187], ["N", "8f", 0.0836, 0.4571, 0.6584], ["H", "8f", 0.1271, 0.3931, 0.48], ["H", "8f", 0.1563, 0.3198, 0.3948], ["H", "8f", 0.1515, 0.5358, 0.685]], "relaxed_in": "r²SCAN+rVV10", "starting_structure": "a measured one from the Crystallography Open Database"}, "ground_state": {"method": "r²SCAN+rVV10", "program": "dft", "energy_above_hull_meV_per_atom": 195, "magnetic_order": "antiferromagnetic"}, "notes_on_the_results": {"notes": ["By Löwdin's projections, N1's p orbital along the axis of Vzz holds 1.54 electrons, and the two across it 1.22 each on average; N2's p orbital along the axis of Vzz holds 1.47 electrons, and the two across it 1.25 each on average. These counts move charge from anions to cations, so they compare only between sites with like neighbours, and to about 0.03 electron. In our tests such counts followed large changes of a gradient, but not always those of about 10%.", "Where the asymmetry is near 1, Vzz's sign and axis say little.", "The remaining notes are on the crystal's structure and ground state.", "Its volume ends 7% smaller and its cell's a ends 7% shorter than in the measured structure from which it began.", "An atom of Fe has a shortest bond of 1.90 Å, against 2.07 in the starting structure."]}, "run_times": {"this_property": ["r²SCAN+rVV10 single point with electric field gradients (136 atoms, 32 k-points, spin-polarised): 3.2 min on 16 vCPUs (AMD EPYC).", "r²SCAN+rVV10 single point (136 atoms, 32 k-points, spin-polarised): 4.8 min on 16 vCPUs (AMD EPYC).", "Together these used 2.1 vCPU-hours."]}}